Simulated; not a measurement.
{"formula": "LaAu6Al3", "space_group": "P1", "property": "Bader charges", "method": {"name": "r²SCAN, with Bader's analysis of the density", "program": "our DFT code", "known_error": "In our tests on over 100 crystals, our DFT code's and VASP's mean charges of an element differed by 0.01 e in the median, and by about 0.3 e at most, in perchlorates, where our DFT code's match a calculation with all the electrons."}, "notes": ["Sites are numbered by element in the order of the structure's list, and are given only where an element's atoms differ by 0.05 e or more.", "A Bader charge is not an oxidation state: in a salt it's usually smaller, and in an alloy it also counts how the atoms share the space.", "Our own script averages the atoms' charges, and gives any maximum of the density on a bond between two like atoms of a non-metal or metalloid to those atoms.", "Electrons between the atoms, as in an electride, count as an atom's unless the density has a maximum there.", "The values leave out spin–orbit coupling."], "structure": {"cell": {"a": 5.222, "b": 6.029, "c": 7.057, "alpha": 66.91, "beta": 77.78, "gamma": 74.6}, "sites": [["La", "1a", 0, 0, 0], ["Au", "1a", 0.0366, 0.0128, 0.4907], ["Au", "1a", 0.1577, 0.5462, 0.8399], ["Au", "1a", 0.5342, 0.1426, 0.7411], ["Au", "1a", 0.5761, 0.9848, 0.3748], ["Au", "1a", 0.7303, 0.4768, 0.1794], ["Au", "1a", 0.9196, 0.4979, 0.5273], ["Al", "1a", 0.2599, 0.3825, 0.2135], ["Al", "1a", 0.3901, 0.6056, 0.4624], ["Al", "1a", 0.6111, 0.678, 0.8087]], "relaxed_in": "r²SCAN", "starting_structure": "a calculated one from the Alexandria database"}, "values": {"mean_charges_e": {"La": 1.73, "Au": -1.21, "Al": 1.85}, "charges_of_unlike_sites_e": {"Au1": -0.64, "Au2": -1.61, "Au3": -1.05, "Au4": -1.06, "Au5": -1.57, "Au6": -1.33}, "mean_basin_volumes_Å3": {"La": 22.0, "Au": 25.2, "Al": 7.5}}, "ground_state": {"method": "r²SCAN", "program": "our DFT code", "energy_above_hull_meV_per_atom": 46, "magnetic_order": "none"}, "run_times": {"this_property": ["Our DFT code, r²SCAN single point with Bader charges (10 atoms, 480 k-points): 38 s on 16 vCPUs (AMD EPYC)."]}}